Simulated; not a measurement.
{"formula": "C10H20N4O3", "space_group": "P-1", "property": "orbital make-up of the electronic states", "method": {"name": "r²SCAN+rVV10, with Löwdin's projections of the states", "program": "our DFT code", "known_error": "In our tests on 61 crystals, our DFT code and VASP agreed within 0.05 eV on a centre and 1 point on a share nine times in ten, but another choice of orbitals often changes a share by 10 to 60% of itself, and typically moves a centre by 0.1 eV, or by 0.3 for an early metal's d and 0.7 for a metal's p."}, "notes": ["Our DFT code projects the states on free atoms' orbitals, made orthogonal by Löwdin's method, and our own script averages over energy, so counts and shares are approximate.", "A shell's centre is the mean energy of the middle 80% of its filled states, over all its element's atoms, and its marks are the means around their 10% and 90% points. Its count includes its share of the bonds, so a formally empty shell has one too.", "What a shell has below the lowest energy that is counted, as in the 2s bands of N, O and F, is left out, so its count can be short.", "Energies are from the valence-band top, and states are counted down to −12 eV. A shell may have gaps between its marks, so its centre is a mean and needn't be a level. Weight in a distant band can pull a mark far out, and the centre too.", "The shares of the highest filled and the lowest empty state are means over any states that are degenerate with them. Those within 0.3 eV can differ, since a flatter band nearby can outweigh that state.", "The remaining notes are on the crystal's structure and ground state.", "In a crystal of molecules, the gap in r²SCAN+rVV10 was typically 35 to 45% narrower than by G₀W₀ in our tests."], "caution": "Some of these results are doubtful; see the notes after them.", "structure": {"cell": {"a": 8.05, "b": 8.542, "c": 9.317, "alpha": 109.55, "beta": 100.73, "gamma": 95.7}, "sites": [["C", "2i", 0.0272, 0.341, 0.2118], ["C", "2i", 0.0678, 0.0832, 0.7868], ["C", "2i", 0.128, 0.9197, 0.7854], ["C", "2i", 0.193, 0.8397, 0.6393], ["C", "2i", 0.1969, 0.5936, 0.2193], ["C", "2i", 0.2608, 0.9517, 0.9358], ["C", "2i", 0.3442, 0.3656, 0.2608], ["C", "2i", 0.3388, 0.6345, 0.143], ["C", "2i", 0.4033, 0.303, 0.6498], ["C", "2i", 0.475, 0.4092, 0.1757], ["H", "2i", 0.0247, 0.1421, 0.8936], ["H", "2i", 0.0376, 0.9405, 0.3144], ["H", "2i", 0.0744, 0.6093, 0.1579], ["H", "2i", 0.0992, 0.8324, 0.535], ["H", "2i", 0.1744, 0.1705, 0.7833], ["H", "2i", 0.1845, 0.2591, 0.4899], ["H", "2i", 0.2239, 0.6786, 0.3417], ["H", "2i", 0.2191, 0.7138, 0.6274], ["H", "2i", 0.2042, -0.0038, 0.0367], ["H", "2i", 0.1946, 0.4222, 0.6635], ["H", "2i", 0.311, 0.9187, 0.6447], ["H", "2i", 0.3134, 0.8395, 0.9357], ["H", "2i", 0.3012, 0.5626, 0.0172], ["H", "2i", 0.3213, 0.2314, 0.2393], ["H", "2i", 0.3574, 0.7685, 0.1607], ["H", "2i", 0.3651, 0.0503, 0.9471], ["H", "2i", 0.3938, 0.4315, 0.3875], ["H", "2i", 0.3881, 0.9635, 0.4066], ["H", "2i", 0.4296, 0.3432, 0.0491], ["H", "2i", 0.4041, 0.6277, 0.7859], ["O", "2i", 0.0319, 0.1879, 0.2213], ["O", "2i", 0.1035, 0.5962, 0.7994], ["O", "2i", 0.3355, 0.0663, 0.4363], ["N", "2i", 0.1825, 0.4186, 0.2115], ["N", "2i", 0.2574, 0.3492, 0.5888], ["N", "2i", 0.4579, 0.167, 0.5773], ["N", "2i", 0.5018, 0.5903, 0.2026]], "relaxed_in": "r²SCAN+rVV10", "starting_structure": "a measured one from the Crystallography Open Database"}, "values": {"filled_shells": {"C 2p": {"electrons_per_atom": 2.6, "centre_eV": -5.8, "lower_mark_eV": -8.7, "upper_mark_eV": -3.6}, "H 1s": {"electrons_per_atom": 0.6, "centre_eV": -5.79, "lower_mark_eV": -9.1, "upper_mark_eV": -3.7}, "O 2p": {"electrons_per_atom": 4.5, "centre_eV": -4.72, "lower_mark_eV": -8.6, "upper_mark_eV": -1.7}, "N 2p": {"electrons_per_atom": 3.4, "centre_eV": -4.96, "lower_mark_eV": -9.3, "upper_mark_eV": -0.8}}, "shares_within_0.3_eV_of_the_valence_band_top_percent": {"N 2p": 56, "O 2p": 28, "C 2p": 10, "H 1s": 2, "the rest": 4}, "shares_within_0.3_eV_of_the_conduction_band_bottom_percent": {"C 2p": 35, "H 1s": 21, "O 2p": 15, "N 2p": 6, "the rest": 22}, "shares_of_the_highest_filled_state_percent": {"N 2p": 55, "O 2p": 29, "C 2p": 10, "H 1s": 1, "the rest": 4}, "shares_of_the_lowest_empty_state_percent": {"H 1s": 39, "C 2p": 13, "O 2p": 4, "N 2p": 3, "the rest": 42}}, "ground_state": {"method": "r²SCAN+rVV10", "program": "our DFT code", "energy_above_hull_meV_per_atom": 177, "magnetic_order": "none"}, "notes_on_the_results": {"notes": ["The rest of the states lies in shells that aren't named, such as most elements' outer s, or in no orbital, as between the atoms. At the lowest empty state it is so large that the named shells are a poor description.", "The remaining notes are on the crystal's structure and ground state.", "Its volume ends 9% smaller than in the measured structure from which it began. The calculation leaves out thermal and zero-point expansion."]}, "run_times": {"this_property": ["Our DFT code, r²SCAN+rVV10 single point with density of states (74 atoms, 48 k-points, 7×7×7 k-mesh for the density of states): 2.3 min on 16 vCPUs (AMD EPYC)."]}}